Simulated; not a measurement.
{"material": "amorphous Fe₅₇B₂₀Hf₁₃Zr₁₀", "nominal_atomic_percent": {"B": 20.0, "Fe": 57.0, "Hf": 13.0, "Zr": 10.0}, "how_its_cells_were_made": "The learned potential PET-OMat-S 1.0 cooled 4 melts of about 100 atoms (starting temperature 3600 to 4400 K) at 98 to 120 K/ps, with its pressure corrected to DFT's, to 45% of their starting temperature, and then to 300 K in a few ps. VASP, in r²SCAN at one k-point, with collinear spin from a ferromagnetic start, then relaxed each glass's atoms and volume at 0 K. So fast a quench leaves more disorder than a real glass has, and the composition may really crystallise or unmix.", "cell": "Number 1 of 4. One cell's values scatter about the glass's.", "atoms_in_the_cell": {"B": 20, "Fe": 57, "Hf": 13, "Zr": 10}, "structure": {"method": "A learned potential's quench, relaxed in r²SCAN by VASP.", "cubic_cell_side_angstrom": 10.864, "positions_angstrom": {"B": [[0.92, 9.01, 2.02], [9.48, 0.37, 0.02], [0.85, 4.65, 9.53], [3.84, 9.28, 9.69], [5.56, 4.07, 2.27], [8.48, 7.71, 9.44], [6.64, 10.44, 8.44], [4.41, 5.19, 10.14], [1.44, 6.81, 6.75], [5.0, 2.17, 9.72], [10.11, 4.2, 9.09], [2.1, 10.26, 2.11], [10.61, 1.31, 7.62], [9.15, 9.42, 6.73], [7.72, 6.36, 10.15], [10.5, 3.05, 2.17], [10.26, 10.34, 7.6], [3.28, 10.3, 8.34], [1.67, 0.62, 3.87], [3.76, 3.3, 1.98]], "Fe": [[6.04, 6.02, 0.44], [0.45, 1.96, 0.36], [2.39, 1.53, 2.0], [9.01, 2.13, 1.08], [4.03, 6.6, 4.18], [4.98, 7.98, 1.91], [8.52, 0.96, 7.77], [10.05, 8.11, 8.2], [8.64, 6.67, 3.36], [9.67, 8.88, 2.89], [3.85, 10.79, 3.25], [4.55, 4.47, 6.26], [9.89, 6.17, 10.15], [4.54, 1.39, 0.73], [6.89, 2.33, 1.85], [0.48, 8.93, 6.35], [7.44, 8.41, 7.49], [3.76, 7.2, 6.53], [8.56, 5.91, 7.95], [0.54, 2.46, 3.99], [10.65, 4.15, 0.35], [7.15, 8.51, 2.71], [2.89, 8.5, 2.98], [0.93, 9.47, 4.01], [5.05, 3.83, 8.64], [9.62, 2.12, 9.55], [10.39, 4.61, 3.64], [6.61, 3.5, 4.07], [1.4, 0.08, 7.67], [8.64, 9.87, 9.09], [5.44, 3.64, 0.32], [5.94, 10.54, 1.86], [4.9, 0.15, 9.39], [7.76, 2.1, 5.74], [8.34, 8.92, 4.91], [2.3, 8.32, 0.59], [8.4, 4.71, 4.88], [4.0, 9.89, 0.91], [4.96, 1.99, 2.97], [10.79, 0.09, 9.44], [6.92, 4.06, 6.83], [7.19, 10.54, 6.33], [1.53, 6.23, 10.61], [0.91, 2.66, 8.74], [0.14, 5.77, 7.95], [4.98, 9.2, 7.67], [1.34, 2.12, 6.2], [3.99, 7.26, 10.18], [2.91, 2.25, 4.36], [6.17, 6.08, 2.93], [8.37, 7.33, 1.06], [8.28, 10.06, 1.19], [9.0, 2.57, 3.62], [6.19, 1.7, 7.89], [1.64, 3.91, 2.29], [4.23, 4.24, 3.88], [2.01, 7.58, 5.0]], "Hf": [[10.69, 0.38, 2.22], [10.19, 0.41, 5.37], [7.61, 0.36, 3.59], [10.43, 8.8, 0.05], [1.87, 4.86, 5.12], [5.24, 1.56, 5.46], [7.13, 0.99, 10.4], [1.92, 8.34, 8.59], [2.8, 10.24, 5.77], [3.59, 5.75, 1.63], [8.27, 4.67, 1.72], [2.22, 0.18, 10.41], [2.77, 5.26, 8.21]], "Zr": [[5.38, 9.07, 4.67], [6.34, 8.78, 10.38], [9.89, 3.53, 6.69], [3.37, 1.93, 7.84], [2.74, 3.38, 10.61], [7.72, 3.95, 9.55], [10.02, 6.8, 5.61], [5.83, 6.31, 8.43], [0.48, 6.63, 2.3], [6.64, 6.51, 5.53]]}}, "density": {"method": "The volume that VASP's r²SCAN gave after the learned potential's quench.", "known_error": "Against 31 measured amorphous metals it was 3% high on average, and its root-mean-square error in a change was 9%.", "g_per_cm3": 8.59}}